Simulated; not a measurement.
{"formula": "CsBiCo2Cl8", "space_group": "R-3", "property": "refractive index and optical absorption", "method": {"name": "r²SCAN+U+rVV10 by independent particles, moved to HSE06's gap, without excitons, local fields, phonons or spin–orbit coupling", "program": "dft", "known_error": "We have no test on magnets, and in our tests on 54 other crystals with direct gaps over 1.2 eV, it missed the refractive index measured below the gap by 3% on average."}, "notes": ["In a magnet one shift for all transitions is crude, and those within an ion's own shell, which colour many such crystals, are missing. If p, d or f levels of Bi form a band edge, spin–orbit coupling mixes them, which can brighten a weak or forbidden transition, though not one that parity forbids.", "Spin–orbit coupling, which is left out, narrows the band gap by an estimated 0.58 eV, and may move the onsets by as much.", "The onsets share the error of HSE06's gap. In our tests on 44 magnetic insulators of 3d metals, HSE06 missed the measured gap, mostly an edge of absorption, by 0.7 eV on average, and was usually too wide.", "Coordinates of k are in the reciprocal axes of the conventional cell.", "The remaining notes are on the crystal's structure and ground state.", "In our tests on five chlorides and bromides, the gap in r²SCAN with a U was up to 1.5 eV too narrow.", "With spin–orbit coupling a gap in r²SCAN+U+rVV10 is usually too narrow, so it needn't be nearer the real one than the gap without.", "r²SCAN+U+rVV10 can choose the wrong magnetic order, or give one to a crystal that really has none."], "caution": "The crystal's structure or ground state is in some doubt; see the notes after the results.", "values": {"refractive_index_at_long_wavelengths": 1.87, "electronic_permittivity": 3.51, "refractive_index_at_589_nm": 1.93, "refractive_index_at_589_nm_by_polarisation": {"across c": 1.92, "along c": 1.94}, "birefringence_at_long_wavelengths": 0.02, "birefringence_at_589_nm": 0.025, "abbe_number": 24, "onset_of_direct_absorption_at_1_per_μm_eV": 4.12, "onset_above_band_gap_eV": 0.04, "onset_of_direct_absorption_at_10_per_μm_eV": 4.39, "direct_absorption_at_589_nm_per_μm": 0, "efficiency_of_an_ideal_solar_cell_0.5_μm_thick_by_direct_absorption_percent": 0.0}, "structure": {"cell": {"a": 6.436, "c": 27.657}, "sites": [["Cs", "3a", 0, 0, 0], ["Bi", "3b", 0, 0, 0.5], ["Co", "6c", 0, 0, 0.2509], ["Cl", "6c", 0, 0, 0.3306], ["Cl", "18f", -0.0127, 0.3401, 0.4436]], "relaxed_in": "r²SCAN+U+rVV10 (U = 2.3 eV on Co)", "starting_structure": "a calculated one from the Alexandria database"}, "ground_state": {"method": "r²SCAN+U+rVV10", "program": "dft", "energy_above_hull_meV_per_atom": 55, "magnetic_order": "antiferromagnetic"}, "notes_on_the_results": {"notes": ["Every transition is moved up by 0.99 eV, which makes the least direct gap 4.11 eV, as in HSE06. The band gap in HSE06 is 4.08 eV, and without phonons nothing is absorbed between the two.", "The transition across r²SCAN+U+rVV10's least direct gap, at a point near k = (0.65, −0.33, 0.15), is forbidden or nearly so: its Kane energy 2|p|²/m is under 0.01 eV. The first transition at that point whose mean Kane energy is 1 eV or more lies 1.93 eV higher.", "The polarisations' onsets lie close together: their spread, from where one reaches 1 per μm to where all do, is 0.02 eV.", "Up to 11 eV, the mean ε₂, smoothed by 0.1 eV, has 5 peaks, of which the lowest in energy and the most prominent are 1.5 at 4.6 eV, 4.1 at 6.0 eV, 3.9 at 6.9 eV and 2.1 at 8.5 eV.", "The remaining notes are on the crystal's structure and ground state.", "The crystal's relaxation moved far from the starting structure."]}, "run_times": {"this_property": ["HSE06 single point with band energies (12 atoms, 25 k-points, bands at 6 k-points, spin-polarised): 2.1 min on 16 vCPUs (Intel Xeon).", "r²SCAN+U+rVV10 single point with independent-particle optics (12 atoms, 196 k-points, 127 bands, k·p interpolation between the k-points, spin-polarised): 2.2 min on 16 vCPUs (Intel Xeon).", "r²SCAN+U+rVV10 single point with independent-particle optics (12 atoms, 196 k-points, 1 k-point for the optics, 36 empty bands, spin-polarised): 1.8 min on 16 vCPUs (Intel Xeon).", "Together these used 97 vCPU-minutes."]}}